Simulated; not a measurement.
{"formula": "Ba2LaTaO6", "space_group": "R-3", "property": "phonon spectrum", "method": {"name": "harmonic phonons by finite displacements in r²SCAN", "program": "The DFT code for the forces and phonopy 4.13 for the dynamical matrices, with our own scripts for the force constants, their interpolation and the sums", "known_error": "In our tests of r²SCAN on insulators without moments, the highest optical frequency at Γ, without any longitudinal shift, was typically 1.3% from the measured one (91 crystals) and the entropy at 298 K 1.2% (62), with nine in ten within about 6 and 4%, but one soft polar mode was 30% too low. Those tests had phonopy's usual interpolation, and not this one, which hasn't been tested against measurement. It's least sure for the softest sound waves, which it can make too stiff or too soft, and so for the displacements, above all in layers, chains or molecules."}, "notes": ["The force constants are from frozen waves at 4 distinct wavevectors, on a superlattice that is at least 12 Å across. One further wave was calculated apart, and the interpolation doesn't use it.", "The LO–TO splitting is from Born charges and ε∞ found by perturbation theory with r²SCAN.", "The sums over the modes are given whether or not the crystal survives to each temperature, and leave out anharmonicity and thermal expansion.", "An instability between the calculated wavevectors could be missed, as could a weak one to a uniform strain.", "The Debye temperature is that of a Debye spectrum with the same mean frequency, and can lie far from the usual one, which rests on the sound waves.", "Wavevectors q are in the reciprocal axes of the conventional cell.", "The values leave out spin–orbit coupling.", "The remaining notes are on the crystal's structure and ground state.", "In a wide-gap oxide of Ti, V, Nb, Ta, Mo or W, the gap in r²SCAN is typically 0 to 15% below the measured edge of absorption, by our tests."], "caution": "Some of these results are doubtful; see the notes after them.", "structure": {"cell": {"a": 6.156, "c": 14.806}, "sites": [["Ba", "6c", 0, 0, 0.2525], ["La", "3a", 0, 0, 0], ["Ta", "3b", 0, 0, 0.5], ["O", "18f", 0.034, 0.4571, 0.2444]], "relaxed_in": "r²SCAN", "starting_structure": "a calculated one from the Materials Project"}, "values": {"has_imaginary_modes": false, "highest_frequency_cm-1": 785, "optical_frequencies_at_gamma_cm-1": [32, 32, 72, 84, 107, 107, 118, 118, 147, 154, 154, 183, 183, 202, 236, 258, 258, 259, 354, 379, 379, 466, 479, 479, 529, 529, 785], "frequencies_at_zone_boundary_cm-1": {"q = (1/2, 0, 1/2)": [43, 57, 63, 64, 68, 83, 83, 100, 116, 126, 149, 155, 165, 173, 185, 195, 214, 250, 260, 278, 337, 362, 393, 408, 485, 492, 515, 523, 687, 765], "q = (0, 1/2, 1)": [51, 57, 66, 72, 82, 88, 89, 96, 100, 125, 144, 154, 155, 167, 195, 207, 207, 247, 281, 301, 329, 356, 391, 413, 462, 465, 477, 534, 675, 769], "q = (0, 0, 3/2)": [63, 63, 70, 71, 81, 81, 117, 117, 130, 130, 144, 152, 167, 167, 201, 206, 206, 254, 289, 289, 356, 359, 359, 383, 488, 488, 521, 521, 689, 762]}, "dispersion_cm-1": {"(ζ, 0, 0)": {"ζ = 0": [0, 0, 0, 32, 32, 72, 84, 107, 116, 118, 118, 147, 154, 176, 183, 202, 206, 236, 258, 259, 354, 377, 379, 379, 466, 479, 529, 529, 657, 785], "ζ = 3/4*": [58, 59, 67, 69, 78, 84, 98, 110, 121, 125, 129, 160, 164, 177, 193, 199, 221, 254, 272, 281, 329, 365, 387, 393, 477, 487, 511, 521, 681, 767], "ζ = 3/2": [51, 57, 66, 72, 82, 88, 89, 96, 100, 125, 144, 154, 155, 167, 195, 207, 207, 247, 281, 301, 329, 356, 391, 413, 462, 465, 477, 534, 675, 769]}, "(ζ, ζ, 0)": {"ζ = 0": [0, 0, 0, 32, 32, 72, 84, 107, 116, 118, 118, 147, 154, 176, 183, 202, 206, 236, 258, 259, 354, 377, 379, 379, 466, 479, 529, 529, 657, 785], "ζ = 1/3*": [47, 55, 66, 69, 72, 80, 97, 103, 115, 124, 143, 150, 161, 173, 196, 203, 216, 255, 267, 307, 321, 341, 404, 407, 474, 478, 501, 521, 684, 764], "ζ = 1/2": [51, 57, 66, 72, 82, 88, 89, 96, 100, 125, 144, 154, 155, 167, 195, 207, 207, 247, 281, 301, 329, 356, 391, 413, 462, 465, 477, 534, 675, 769]}, "(0, 0, ζ)": {"ζ = 0": [0, 0, 0, 32, 32, 84, 107, 107, 110, 118, 118, 154, 154, 183, 183, 191, 202, 258, 258, 259, 340, 354, 379, 379, 479, 479, 529, 529, 651, 785], "ζ = 3/4*": [39, 39, 69, 69, 71, 83, 99, 114, 114, 119, 119, 162, 162, 176, 198, 198, 204, 258, 268, 268, 348, 370, 371, 371, 482, 482, 526, 526, 666, 777], "ζ = 3/2": [63, 63, 70, 71, 81, 81, 117, 117, 130, 130, 144, 152, 167, 167, 201, 206, 206, 254, 289, 289, 356, 359, 359, 383, 488, 488, 521, 521, 689, 762]}}, "density_of_states": {"bin_width_cm-1": 40, "percent_of_modes": [1, 16, 14, 10, 11, 5, 7, 3, 5, 5, 3, 4, 6, 3, 0, 0, 2, 2, 0, 3]}, "mean_frequency_cm-1": 259, "mean_frequency_by_element_cm-1": {"Ba": 91, "La": 147, "Ta": 173, "O": 348}, "debye_temperature_of_the_mean_frequency_K": 497, "widest_gap_cm-1": 117, "branch_groups": [{"branches": 17, "range_cm-1": [0, 226], "kinetic_energy_percent": {"O": 36, "Ba": 35, "La": 17, "Ta": 13}}, {"branches": 7, "range_cm-1": [236, 413], "kinetic_energy_percent": {"O": 85, "Ta": 11}}, {"branches": 4, "range_cm-1": [462, 534], "kinetic_energy_percent": {"O": 99}}, {"branches": 1, "range_cm-1": [651, 689], "kinetic_energy_percent": {"O": 96}}, {"branches": 1, "range_cm-1": [762, 785], "kinetic_energy_percent": {"O": 99}}], "zero_point_energy_meV_per_atom": 48.2, "vibrational_free_energy_meV_per_atom": {"50 K": 48, "100 K": 44, "200 K": 28, "298 K": 2, "600 K": -115, "1000 K": -327}, "vibrational_entropy_J_per_K_mol_atoms": {"50 K": 3.7, "100 K": 10.1, "200 K": 20.8, "298 K": 28.7, "600 K": 44.6, "1000 K": 57.0}, "isochoric_heat_capacity_J_per_K_mol_atoms": {"50 K": 6.4, "100 K": 12.3, "200 K": 18.4, "298 K": 21.2, "600 K": 23.8, "1000 K": 24.5}, "isochoric_specific_heat_at_298_K_J_per_g_K": 0.307, "mean_on_site_force_constant_N_per_m": {"Ba": 87, "La": 213, "Ta": 431, "O": 149}, "rms_displacement_along_one_axis_at_298_K_Å": null, "rms_displacement_along_one_axis_at_0_K_Å": null, "rms_displacement_by_axis_at_298_K_Å": null}, "ground_state": {"method": "r²SCAN", "program": "dft", "energy_above_hull_meV_per_atom": 0, "magnetic_order": "none"}, "notes_on_the_results": {"notes": ["For the interpolation, each force constant, apart from the dipoles' part, which is summed by Ewald's method, is shared among its pair's periodic images, with weights that fall as the seventh power of their distance, and the shares are then adjusted to meet Born and Huang's conditions of rotational invariance and zero stress. That leaves the modes at the superlattice's own wavevectors as they were calculated.", "Calculated apart, the lowest mode is 8 cm⁻¹ at q = (1/8, 0, 1/8), where the interpolation gives 3i.", "No mode is imaginary at the wavevectors that were calculated. Between them the interpolation dips to 12i cm⁻¹ in a few modes, which is probably its own error.", "The optical frequencies at Γ are without the shift of the longitudinal modes, which takes none above the highest.", "The zone's boundary is listed only where a wave doubles the cell. The softest mode there has 54% of its kinetic energy on Ba, 25% on O and 21% on La, and moves the atoms mostly perpendicular to c. O moves furthest.", "The displacements are unsettled and may be far off, and the sums at 50 to 200 K are less sure than the rest, since they rest on the longest waves, which the interpolation makes too soft.", "The dispersion's lines are in the reciprocal axes of the conventional cell, and run from Γ up to the wave that doubles the primitive cell. A point with * is interpolated, which is least sure for the lowest branches, and can make a real mode imaginary, or an imaginary one real. At ζ = 0 the longitudinal modes have their shift for that direction. Here the interpolation may well make the lowest modes too soft."]}, "run_times": {"this_property": ["r²SCAN single point, 52 runs: from 9 s (10 atoms, 4×4×4 k-mesh) to 35 s (20 atoms, 32 k-points) on 4 vCPUs (AMD EPYC), summing to 21 min.", "r²SCAN single point, 15 runs (80 atoms, 16 k-points): 45 to 76 s each on 16 vCPUs (AMD EPYC), summing to 15 min.", "r²SCAN DFPT permittivity and Born charges with their ground state (10 atoms, 4×4×4 k-mesh, further k-points of its own for the field's response): 10 s on 16 vCPUs (AMD EPYC).", "phonopy, phonon spectrum and thermal properties from given force constants (10 atoms): 2 s on 4 vCPUs (Intel Xeon).", "phonopy, phonon spectrum and thermal properties from given force constants (10 atoms): 12 s on 1 vCPU (Intel Xeon).", "phonopy, phonon density of states from given force constants (10 atoms): 4 s on 1 vCPU (Intel Xeon).", "phonopy, phonon dispersion from given force constants (10 atoms): 1 s on 1 vCPU (Intel Xeon).", "Together these used 5.4 vCPU-hours."]}}